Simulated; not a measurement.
{"formula": "Bi3(TeO6)(BO3)", "space_group": "P6_3", "property": "point defect", "of": {"defect": "Te on Bi's site"}, "method": {"name": "r²SCAN supercell at one k-point, searched from several starting structures in PBEsol, corrected for its size, and set against HSE06's band edges", "program": "VASP 6.6.1, with our DFT code for the band edges and the permittivity, and pydefect 0.10.1 for the correction", "known_error": "This sort of defect wasn't checked systematically, but donors' levels deeper than 0.1 eV were 0.4 eV from measured ones on average, and anion vacancies' 0.6 eV; formation energies were 0.5 eV off for Schottky and Frenkel pairs, nearly all in halides, and a like calculation of neutral oxygen vacancies was 0.8 eV off."}, "notes": ["Charges from +1 to −3 were calculated, in a supercell of 84 atoms whose images lie 10.6 Å apart. There, at one mean-value k-point, away from Γ, VASP relaxed 19 defect structures with PBEsol, and then, with r²SCAN, the best at each charge that the defect held. A relaxation stops, often at its first step in the second functional, once it is predicted to gain under 4 meV more in the first or 8 meV in the second, and that gain is counted. One that runs out of steps may have up to 50 meV left. The size correction (after Kumagai and Oba) uses a static permittivity of 18 to 44 by axis.", "Only the nearest neighbours are listed, so longer bonds may be left out. In such a compound of Bi, HSE06's gap may be too wide as well as too narrow, and the levels' depths err with it. The edges' error also passes into the formation energies of charged states, and of those with a shallow or localised carrier.", "The remaining notes are on the crystal's structure and ground state.", "With spin–orbit coupling a gap in r²SCAN is usually too narrow, so it needn't be nearer the real one than the gap without."], "values": {"host_band_gap_eV": 4.03, "stable_charges": [1, -3], "transition_levels": [{"charges": "+1/-3", "above_valence_band_eV": 2.8, "below_conduction_band_eV": 1.23}], "formation_energy_with_fermi_level_at_valence_band_top_eV": {"+1": -1.33, "0": 1.73, "-1": 4.47, "-2": 7.56, "-3": 9.87}, "formation_energy_with_fermi_level_in_mid_gap_eV": 0.68, "growth_for_these_energies": {"favours_the_defect": "most", "chemical_potentials_from_elements_at_0_K_eV": {"Te": -0.76, "Bi": -1.82}, "in_equilibrium_with": ["solid BiB₃O₆ from the Materials Project", "solid TeO₂ from the Materials Project", "solid Bi₂Te₃O₈(TeO₃) from the Materials Project"]}, "opposite_growth": {"chemical_potentials_from_elements_at_0_K_eV": {"Te": -2.01, "Bi": -1.56}, "in_equilibrium_with": ["O₂ gas at 1000 K and 1 bar", "solid Bi₂O₃ from the Materials Project", "solid Bi₄O₃(BO₃)₂ from the Materials Project"], "adds_to_formation_energy_eV": 1.51}, "capture_of_a_carrier": {"charge_before": -3, "captures": "hole", "zero_phonon_line_eV": 2.31, "relaxation_energy_eV": 0.89, "mean_phonon_energy_meV": 36, "huang_rhys_factor": 24.4, "classical_barrier_to_nonradiative_capture_eV": 0.57, "emission_peak_if_radiative_eV": 1.43, "emission_width_at_300_K_eV": 0.54}}, "structure": {"cell": {"a": 8.798, "c": 5.87}, "sites": [["Bi", "6c", 0.0491, 0.3466, 0], ["B", "2a", 0, 0, 0.1851], ["Te", "2b", "1/3", "2/3", 0.5275], ["O", "6c", 0.079, 0.1799, 0.6798], ["O", "6c", 0.1249, 0.5842, 0.7161], ["O", "6c", 0.2141, 0.7538, 0.3395]], "relaxed_in": "r²SCAN", "starting_structure": "a measured one from the Crystallography Open Database"}, "ground_state": {"method": "r²SCAN", "program": "our DFT code", "energy_above_hull_meV_per_atom": 0, "magnetic_order": "none"}, "notes_on_the_results": {"notes": ["Aligned by the mean electrostatic potential, HSE06's valence-band top lies 0.51 eV below r²SCAN's, and its conduction-band bottom 0.21 eV above r²SCAN's, whose gap is 3.31 eV with the supercell's settings. These values leave out spin–orbit coupling, which narrows the ground state's gap by 0.45 eV. Unless it is said below, a deep level stays put while those edges move, so its depth changes by that edge's shift.", "The level (+1/−3) takes more than one electron at once (negative U), and there the charge 0 lies 0.26 eV higher, −1 lies 0.20 eV higher and −2 lies 0.49 eV higher.", "At a charge of +1, it has 6 O at 1.96 to 2.57 Å, where Bi had 6 O at 2.23 to 2.50 Å. At a charge of −3, it has 4 O at 1.90 to 2.63 Å, where Bi had 6 O at 2.23 to 2.50 Å (of which 2 O are now 2.65 to 3.02 Å away), and lies 0.4 Å off the site, and one O atom has moved 1.3 Å off its site.", "At a charge of −1 it or the atoms near it can rearrange, but the best such structure that was found misses being stable by 0.20 eV where it comes nearest: it has 4 O at 1.89 to 2.28 Å, where Bi had 6 O at 2.23 to 2.50 Å (of which 2 O are now 2.72 to 2.79 Å away), and lies 0.3 Å off the site.", "At a charge of −3 the defect can capture a hole from the valence-band top, which frees 2.31 eV. The atoms then move, by 5.5 amu^½ Å in mass-weighted distance, and give 0.89 eV to phonons, so the emission peaks at 1.43 eV. Of that relaxation, 0.19 eV is the correction for the cell's size, mostly for the ions' polarisation beyond it. The motion and its forces are only those within the cell. By the forces that set off that motion, the phonons' mean energy is 36 meV, and so the Huang–Rhys factor is 24. That makes the band 0.42 eV wide at half its height in the cold, and 0.54 eV at 300 K. The two states' parabolas cross 0.57 eV up, which is the classical barrier to capture without light. Any error in HSE06's gap passes into these energies. This capture is at the level (−2/−3), 2.31 eV above the valence-band top and 1.72 eV below the conduction-band bottom. That isn't among the levels above, since the state at a charge of −2 misses being stable by 0.49 eV where it comes nearest. In that state, with one unpaired electron and 92% of the atoms' spin on one Te and five O, it has 3 O at 1.89 to 1.99 Å, where Bi had 6 O at 2.23 to 2.50 Å (of which 3 O are now 2.50 to 2.84 Å away), and lies 0.3 Å off the site, and 3 O atoms have moved 0.5 to 0.7 Å off their sites. Stiff modes rule the phonons' mean energy, so the Huang–Rhys factor is a lower bound. The hole is taken from its band's edge, though by this method it first traps itself in this crystal, by 0.33 eV, which would lower the zero-phonon line by as much. In our tests in GaN, this method's emission peaks were 0.15 to 0.9 eV too low.", "O₂ is taken as no richer than at 1000 K and 1 bar, and all else is at 0 K. With the Fermi level less than 1.33 eV above the valence-band top, or less than 0.74 eV below the conduction-band bottom, its energy is below zero, so it would form until it had pushed the Fermi level back.", "The remaining notes are on the crystal's structure and ground state.", "Without spin–orbit coupling, a wide gap in r²SCAN of an oxide of Bi is typically within about 10% of the measured edge of absorption."]}, "run_times": {"this_property": ["Our DFT code, HSE06 single point with band energies (28 atoms, 36 k-points, bands at 4 k-points): 3.6 min on 16 vCPUs (AMD EPYC).", "Our DFT code, r²SCAN single point with band energies (28 atoms, 80 k-points, bands at 4 k-points): 34 s on 4 vCPUs (AMD EPYC).", "Our DFT code, r²SCAN DFPT Γ-point phonons, permittivity and Born charges with their ground state (28 atoms, 36 k-points, further k-points of its own for the field's response): 1.8 min on 16 vCPUs (AMD EPYC).", "pydefect, finite-size charge corrections, 22 runs: 2 to 4 s each on 4 vCPUs, summing to 62 s.", "Its runs, timed or not, include those on the perfect crystal, and any on an element, but not those behind its hull of competing phases."]}}